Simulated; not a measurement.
{"formula": "Mn2CoGa", "space_group": "Imm2", "property": "plasma frequency and Fermi velocity", "method": {"name": "r²SCAN", "program": "The DFT code and BoltzTraP2 26.3.1", "known_error": "In our tests on 28 metals, its plasma frequencies missed the measured ones by 13% in the median and were mostly too high, most of all in the magnets Fe and FeSn, at 1.7 and 2.6 times the measured."}, "notes": ["BoltzTraP2 interpolated the bands from 815 irreducible k-points. The sums over the Fermi surface are at 300 K, without spin–orbit coupling. The plasma frequency is Drude's, unscreened. All electrons are taken to have one mean free path λ, which isn't calculated. Correlations that make electrons heavier are left out.", "These are the figures of the magnetic order that is given, and can change much with that order.", "The remaining notes are on the crystal's structure and ground state.", "r²SCAN can give a metal moments that are too large, or that the real one lacks, and can choose the wrong order.", "r²SCAN's large moments on Mn made several metals' volumes over 5% too large in our tests."], "caution": "The crystal's structure or ground state is in some doubt; see the notes after the results.", "structure": {"cell": {"a": 3.131, "b": 4.134, "c": 8.096}, "sites": [["Mn", "2a", 0, 0, 0], ["Mn", "2b", 0, 0.5, 0.2465], ["Co", "2a", 0, 0, 0.5008], ["Ga", "2b", 0, 0.5, 0.759]], "relaxed_in": "r²SCAN", "starting_structure": "a calculated one from the Materials Project"}, "values": {"plasma_frequency_eV": 2.08, "rms_fermi_velocity_1e5_m_per_s": 2.87, "resistivity_times_mean_free_path_1e-16_ohm_m2": 35.2, "lowest_plasma_frequency_eV": 0.91, "highest_plasma_frequency_eV": 2.95, "resistivity_times_mean_free_path_along_best_axis_1e-16_ohm_m2": 19.2, "resistivity_times_mean_free_path_along_worst_axis_1e-16_ohm_m2": 130}, "ground_state": {"method": "r²SCAN", "program": "dft", "energy_above_hull_meV_per_atom": 0, "magnetic_order": "antiferromagnetic"}, "notes_on_the_results": {"notes": ["The plasma frequency is 2.95 eV along b, 1.86 along a and 0.91 along c, with a root mean square of 2.08.", "The resistivity times λ is 19.2 × 10⁻¹⁶ Ω m² along b, 39.3 along a and 130 along c, with a harmonic mean of 35.2.", "The remaining notes are on the crystal's structure and ground state.", "The crystal's relaxation began in space group F-43m with 4 atoms in the primitive cell, and didn't keep that symmetry.", "Against the structure on which the magnetic orders were first compared, the lowest one's relaxation strains the crystal by up to 35.4% and shifts atoms by up to 0.05 Å."]}, "run_times": {"this_property": ["r²SCAN single point with band energies, 6 runs (8 atoms, 768 k-points, spin-polarised): from 46 s (bands at 130 k-points) to 1.7 min (bands at 408 k-points) on 16 vCPUs, summing to 7.2 min.", "BoltzTraP2, band interpolation and Boltzmann transport, 3 runs (8 atoms, 8 bands): from 7 s (333 irreducible k-points) to 11 s (815 irreducible k-points) on 4 vCPUs (Intel Xeon), summing to 26 s.", "Together these used 2.0 vCPU-hours."]}}